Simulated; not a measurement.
{"formula": "ZrAsP", "space_group": "Pnma", "property": "orbital make-up of the electronic states", "method": {"name": "r²SCAN, with Löwdin's projections of the states", "program": "our DFT code", "known_error": "In our tests on 61 crystals, our DFT code and VASP agreed within 0.05 eV on a centre and 1 point on a share nine times in ten, but another choice of orbitals often changes a share by 10 to 60% of itself, and typically moves a centre by 0.1 eV, or by 0.3 for an early metal's d and 0.7 for a metal's p."}, "notes": ["Our DFT code projects the states on free atoms' orbitals, made orthogonal by Löwdin's method, and our own script averages over energy, so counts and shares are approximate.", "A shell's centre is the mean energy of the middle 80% of its filled states, over all its element's atoms, and its marks are the means around their 10% and 90% points. Its count includes its share of the bonds, so a formally empty shell has one too.", "Energies are from the Fermi level, and states are counted down to −17 eV. A shell may have gaps between its marks, so its centre is a mean and needn't be a level. Weight in a distant band can pull a mark far out, and the centre too.", "Densities of states are of both spins, and are converged to about 5%, except beside narrow peaks and in dips. Those at the Fermi level are averaged over about 0.1 eV, so beside a steep edge they take in its tail.", "The rest of the states lies in shells that aren't named, such as most elements' outer s, or in no orbital, as between the atoms. Most metals' empty p shells aren't projected on, so their neighbours' counts and shares take in part of that weight."], "structure": {"cell": {"a": 6.673, "b": 3.621, "c": 9.016}, "sites": [["Zr", "4c", 0.2153, 0.25, 0.1603], ["As", "4c", 0.1208, 0.25, 0.4571], ["P", "4c", 0.0906, 0.25, 0.8475]], "relaxed_in": "r²SCAN", "starting_structure": "a calculated one from the Open Quantum Materials Database"}, "values": {"filled_shells": {"Zr 4d": {"electrons_per_atom": 3.0, "centre_eV": null, "lower_mark_eV": null, "upper_mark_eV": -1.3}, "As 4s": {"electrons_per_atom": 1.6, "centre_eV": -11.7, "lower_mark_eV": -14.5, "upper_mark_eV": -5.3}, "As 4p": {"electrons_per_atom": 3.3, "centre_eV": null, "lower_mark_eV": null, "upper_mark_eV": -1.9}, "P 3p": {"electrons_per_atom": 3.7, "centre_eV": -3.29, "lower_mark_eV": -6.0, "upper_mark_eV": -1.4}}, "states_at_the_fermi_level_per_eV_per_atom": 0.1, "mean_states_per_eV_per_atom_in_ranges_from_the_fermi_level": {"−1.5 to 0 eV": 0.25, "−0.3 to 0 eV": 0.1, "0 to 0.3 eV": 0.14, "0 to 1.5 eV": 0.44}, "shares_at_the_fermi_level_percent": {"Zr 4d": 50, "P 3p": 22, "As 4p": 17, "As 4s": 4, "the rest": 7}, "states_at_the_fermi_level_per_eV_per_atom_of_its_element": {"Zr 4d": 0.16, "As 4s": 0.013, "As 4p": 0.054, "P 3p": 0.067}}, "ground_state": {"method": "r²SCAN", "program": "our DFT code", "energy_above_hull_meV_per_atom": 54, "magnetic_order": "none"}, "notes_on_the_results": {"notes": ["Part of Zr 4d lies far down, among the s bands, which pull its lower mark down to −9.2 eV, and can pull its centre too, which comes out at −3.48 eV, so neither is given as a value.", "Part of As 4p lies far down, among the s bands, which pull its lower mark down to −9.1 eV, and can pull its centre too, which comes out at −4.45 eV, so neither is given as a value.", "Within 1.5 eV of the Fermi level the density of states, per eV and atom and averaged over about 0.1 eV, is highest (0.97) at the upper end of that range. Within 1.5 eV of the Fermi level it is lowest (0.087) at −0.10 eV."]}, "run_times": {"this_property": ["Our DFT code, r²SCAN single point with density of states (12 atoms, 240 k-points, 1,440-point k-mesh for the density of states): 47 s on 16 vCPUs (Intel Xeon)."]}}